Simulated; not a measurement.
{"formula": "TaMo5", "space_group": "Cmmm", "property": "plasma frequency and Fermi velocity", "method": {"name": "r²SCAN", "program": "The DFT code and BoltzTraP2 26.3.1", "known_error": "In our tests on 28 metals, its plasma frequencies missed the measured ones by 13% in the median and were mostly too high, most of all in the magnets Fe and FeSn, at 1.7 and 2.6 times the measured."}, "notes": ["BoltzTraP2 interpolated the bands from 6562 irreducible k-points. The sums over the Fermi surface are at 300 K, without spin–orbit coupling. The plasma frequency is Drude's, unscreened. All electrons are taken to have one mean free path λ, which isn't calculated. Correlations that make electrons heavier are left out."], "values": {"plasma_frequency_eV": 6.97, "rms_fermi_velocity_1e5_m_per_s": 7.95, "resistivity_times_mean_free_path_1e-16_ohm_m2": 8.57, "lowest_plasma_frequency_eV": 6.85, "highest_plasma_frequency_eV": 7.19, "resistivity_times_mean_free_path_along_best_axis_1e-16_ohm_m2": 8.3, "resistivity_times_mean_free_path_along_worst_axis_1e-16_ohm_m2": 9.13}, "structure": {"cell": {"a": 4.484, "b": 9.523, "c": 4.487}, "sites": [["Ta", "2a", 0, 0, 0], ["Mo", "2c", 0.5, 0, 0.5], ["Mo", "4i", 0, 0.331, 0], ["Mo", "4j", 0, 0.1682, 0.5]], "relaxed_in": "r²SCAN", "starting_structure": "a calculated one from the Alexandria database"}, "ground_state": {"method": "r²SCAN", "program": "dft", "energy_above_hull_meV_per_atom": 7, "magnetic_order": "none"}, "notes_on_the_results": {"notes": ["The plasma frequency is 7.19 eV along a, 6.86 along b and 6.85 along c, with a root mean square of 6.97. On their own k-mesh, these sums have 0.47 states per eV and atom at the Fermi level.", "The resistivity times λ is 8.30 × 10⁻¹⁶ Ω m² along b, 8.33 along a and 9.13 along c, with a harmonic mean of 8.57.", "The remaining notes are on the crystal's structure and ground state.", "Another structure of this formula, one from Alexandria in space group C2/m, lies 6 meV per atom below the crystal."]}, "run_times": {"this_property": ["r²SCAN single point with band energies, 5 runs (6 atoms, 480 k-points): from 25 s to 30 s (both of those: bands at 320 k-points) on 4 vCPUs (Intel Xeon), summing to 2.3 min.", "r²SCAN single point with band energies, 8 runs (6 atoms, 480 k-points): from 7 s (bands at 360 k-points) to 15 s (bands at 1,641 k-points) on 16 vCPUs, summing to 90 s.", "BoltzTraP2, band interpolation and Boltzmann transport, 4 runs (6 atoms): from 16 s (6 bands, 150 irreducible k-points) to 56 s (9 bands, 2,360 irreducible k-points) on 4 vCPUs (AMD EPYC), summing to 1.9 min.", "BoltzTraP2, band interpolation and Boltzmann transport (6 atoms, 9 bands, 6,562 irreducible k-points): 2.7 min on 32 vCPUs (AMD EPYC).", "Together these used 2.1 vCPU-hours."]}}